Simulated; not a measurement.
{"formula": "Ag2Bi2O2SeS", "space_group": "P4mm", "property": "refractive index and optical absorption", "method": {"name": "r²SCAN by independent particles, moved to HSE06's gap, without excitons, local fields, phonons or spin–orbit coupling", "program": "dft", "known_error": "In our tests on 54 crystals with direct gaps over 1.2 eV, it missed the refractive index measured below the gap by 3% on average, while Abbe numbers were about a quarter too high, and absorption near the edge was often only half the measured."}, "notes": ["If p, d or f levels of Bi form a band edge, spin–orbit coupling mixes them, which can shrink the spread between polarisations.", "The onsets share the error of HSE06's gap. In our tests on 56 compounds of Tl, Pb or Bi, HSE06 without spin–orbit coupling missed the measured gap by 0.5 eV on average, and was usually too wide.", "The remaining notes are on the crystal's structure and ground state.", "The ground state's two gaps alone don't show whether spin–orbit coupling has inverted the bands.", "r²SCAN puts Cu's and Ag's filled d levels too high, so such a compound's gap is typically 0.6 to 1.1 eV too narrow, and can close.", "With spin–orbit coupling a gap in r²SCAN is usually too narrow, unless the bands are inverted, so it needn't be nearer the real one than the gap without."], "caution": "Some of these results are doubtful; see the notes after them.", "values": {"refractive_index_at_long_wavelengths": 3.08, "electronic_permittivity": 9.46, "refractive_index_at_589_nm": 3.56, "refractive_index_at_589_nm_by_polarisation": {"across c": 3.61, "along c": 3.45}, "birefringence_at_long_wavelengths": 0.112, "birefringence_at_589_nm": 0.163, "abbe_number": null, "onset_of_direct_absorption_at_1_per_μm_eV": 1.56, "onset_above_band_gap_eV": 0.35, "onset_of_direct_absorption_at_10_per_μm_eV": 2.39, "direct_absorption_at_589_nm_per_μm": 4.4, "efficiency_of_an_ideal_solar_cell_0.5_μm_thick_by_direct_absorption_percent": 21.6}, "structure": {"cell": {"a": 3.967, "c": 9.389}, "sites": [["Ag", "2c", 0.5, 0, 0], ["Bi", "1a", 0, 0, 0.356], ["Bi", "1b", 0.5, 0.5, 0.6194], ["O", "2c", 0.5, 0, 0.4865], ["Se", "1a", 0, 0, 0.7914], ["S", "1b", 0.5, 0.5, 0.1914]], "relaxed_in": "r²SCAN", "starting_structure": "a calculated one from the Open Quantum Materials Database"}, "ground_state": {"method": "r²SCAN", "program": "dft", "energy_above_hull_meV_per_atom": 6, "magnetic_order": "none"}, "notes_on_the_results": {"notes": ["Every transition is moved up by 0.46 eV, which makes the least direct gap 1.50 eV, as in HSE06. The band gap in HSE06 is 1.21 eV, and without phonons nothing is absorbed between the two.", "The transition across r²SCAN's least direct gap, at Z, is allowed: its Kane energy 2|p|²/m is 2.02 eV, as a mean over polarisations (3.0 across c and 0.00 along c). That is summed over the 2 transitions within about 0.03 eV of the lowest.", "Some polarisation reaches 1 per μm at 1.53 eV, and at 2.15 eV all of them do, a spread of 0.62 eV. By axis, it is first reached at 1.53 eV across c and 2.15 eV along c.", "Up to 8 eV, the mean ε₂, smoothed, has a peak of 14 at 5.2 eV.", "Light of 589 nm lies above the direct gap, so the index there is the real part of a complex one, which we haven't tested and which can change fast with the wavelength. The mean index rises by 0.2998 from 656 to 486 nm, for an Abbe number of 8.5, which doesn't count, since the crystal absorbs at or near those wavelengths.", "Sunlight (AM1.5G) offers 39.5 mA/cm² above the band gap of 1.21 eV, of which a film 500 nm thick on a mirror, with no reflection at its front, absorbs 26.0 by direct transitions. With only the radiative loss of a perfect absorber with that gap, a film's efficiency would be 21.6%.", "Spin–orbit coupling, which is left out, narrows the least direct gap by 0.33 eV, and may move the onsets by as much. The absorption at 589 nm could then be much stronger. A solar cell's efficiency could be far from this one."]}, "run_times": {"this_property": ["HSE06 single point with band energies (8 atoms, 147 k-points, bands at 5 k-points): 38 s on 16 vCPUs (AMD EPYC).", "HSE06 single point (8 atoms, 147 k-points): 38 s on 16 vCPUs (AMD EPYC).", "r²SCAN single point with independent-particle optics, 2 runs (8 atoms, 256 k-points): 15 s (1 k-point for the optics, 12 empty bands) and 1.9 min (30 empty bands) on 4 vCPUs (AMD EPYC).", "Together these used 29 vCPU-minutes."]}}